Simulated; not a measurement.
{"formula": "Sr6TeSe2S3", "space_group": "C2/m", "property": "dielectric response", "method": {"name": "r²SCAN perturbation theory for the field, and r²SCAN+rVV10 finite displacements for the vibrations, at 0 K", "program": "dft", "known_error": "In our tests against measurements, in r²SCAN, electronic permittivities of main-group and closed-shell compounds were typically 4% too high (65 crystals), and static ones under 20 were 4% off (85, mostly measured at room temperature)."}, "notes": ["The indices and the reflectance, at normal incidence, hold well below the gap and above the vibrations, and the polarisability is by Clausius and Mossotti's relation. A single permittivity is a mean over directions, and the single index and the reflectance follow from the mean electronic permittivity. The principal indices are listed lowest first, and the birefringence is their spread.", "Tensors have x along a and y in the plane of a and b, and a Born tensor is that of the atom at its site's listed position, with a row for each direction of the field. An element's sites are numbered in the structure's order.", "The listed frequencies are harmonic, at Γ and transverse, with each degenerate set given once. Stability away from Γ wasn't calculated.", "The values leave out spin–orbit coupling.", "The remaining notes are on the crystal's structure and ground state.", "The gap in r²SCAN+rVV10 is typically 20 to 30% too narrow, by our tests.", "With spin–orbit coupling a gap in r²SCAN+rVV10 is usually too narrow, so it needn't be nearer the real one than the gap without."], "structure": {"cell": {"a": 19.126, "b": 4.38, "c": 8.785, "beta": 103.4}, "sites": [["Sr", "4i", 0.1659, 0, 0.5874], ["Sr", "4i", 0.1728, 0, 0.0819], ["Sr", "4i", 0.4981, 0, 0.2666], ["Te", "2a", 0, 0, 0], ["Se", "4i", 0.3329, 0, 0.6651], ["S", "2c", 0, 0, 0.5], ["S", "4i", 0.3334, 0, 0.1686]], "relaxed_in": "r²SCAN+rVV10", "starting_structure": "a calculated one from the Alexandria database"}, "values": {"static_permittivity": 10.6, "electronic_permittivity": 4.67, "ionic_permittivity": 5.91, "refractive_index": 2.16, "principal_refractive_indices": [2.155, 2.16, 2.165], "birefringence": 0.01, "reflectance_below_the_gap": 0.135, "electronic_polarisability_Å3_per_formula_unit": 47.0, "static_permittivity_tensor": [[10.5, 0, 0], [0, 10.6, 0], [0, 0, 10.6]], "electronic_permittivity_tensor": [[4.65, 0, 0.01], [0, 4.69, 0], [0.01, 0, 4.66]], "born_charges_e": [{"site": "Sr1", "mean": 2.37, "tensor": [[2.36, 0, -0.01], [0, 2.36, 0], [-0.01, 0, 2.4]]}, {"site": "Sr2", "mean": 2.35, "tensor": [[2.42, 0, 0.02], [0, 2.32, 0], [0.02, 0, 2.31]]}, {"site": "Sr3", "mean": 2.35, "tensor": [[2.29, 0, -0.03], [0, 2.38, 0], [-0.03, 0, 2.37]]}, {"site": "Te", "mean": -2.13, "tensor": [[-2.08, 0, 0.01], [0, -2.16, 0], [0.02, 0, -2.13]]}, {"site": "Se", "mean": -2.32, "tensor": [[-2.33, 0, -0.02], [0, -2.31, 0], [-0.02, 0, -2.32]]}, {"site": "S1", "mean": -2.47, "tensor": [[-2.37, 0, 0.06], [0, -2.51, 0], [0.06, 0, -2.53]]}, {"site": "S2", "mean": -2.45, "tensor": [[-2.52, 0, 0], [0, -2.41, 0], [0.01, 0, -2.43]]}], "infrared_active_frequencies_cm-1": [59, 60, 81, 96, 121, 126, 130, 130, 136, 140, 147, 158, 169, 174, 204, 206, 206, 225], "permittivity_that_each_adds": [0.02, 0.02, 0.04, 0.02, 0.4, 0.65, 0.46, 0.02, 0.03, 0.7, 0.49, 0.11, 0.97, 0.89, 0.37, 0.25, 0.29, 0.17], "other_optical_frequencies_cm-1": [67, 67, 85, 96, 102, 115, 130, 137, 140, 146, 154, 172, 174, 199, 222], "highest_polar_longitudinal_frequency_cm-1": 264}, "ground_state": {"method": "r²SCAN+rVV10", "program": "dft", "energy_above_hull_meV_per_atom": 27, "magnetic_order": "none"}, "notes_on_the_results": {"notes": ["Of the 5.91 that the ions add to the mean permittivity, 0.97 comes from the vibration at 169 cm⁻¹ (kinetic energy 86% S and 14% Sr), 0.89 from that at 174 cm⁻¹ (83% S and 14% Sr) and 0.70 from that at 140 cm⁻¹ (52% Se and 41% Sr). The lowest vibration that adds 0.1 or more is at 121 cm⁻¹ (63% Sr and 25% Se), and adds 0.40. The polar vibrations' mean frequency, weighted by what each adds and taken over inverse squares, is 152 cm⁻¹. That leaves out those under 121 cm⁻¹, which together add only 0.10.", "The lowest optical vibration's kinetic energy is 53% Sr and 33% Te, and the highest one's 89% S.", "The structure's symmetry forbids piezoelectricity."]}, "run_times": {"this_property": ["r²SCAN+rVV10 finite-difference Γ-point phonons with their ground state (12 atoms, 36 k-points): 2.6 min on 16 vCPUs (Intel Xeon).", "r²SCAN DFPT permittivity and Born charges with their ground state (12 atoms, 36 k-points, further k-points of its own for the field's response): 54 s on 16 vCPUs (AMD EPYC).", "Together these used 56 vCPU-minutes."]}}